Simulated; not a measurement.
{"formula": "Sc5HfN4", "space_group": "C2/m", "property": "electric field gradients and quadrupole couplings", "method": {"name": "r²SCAN", "program": "dft", "known_error": "In our tests on 74 crystals, 83 quadrupole couplings of various elements lay typically 10% from the measured ones, and within 25% four times in five, though small ones can be far off."}, "notes": ["The gradients are for atoms at rest. Vzz is the tensor's principal value of largest size. A coupling is the size of eQVzz/h, for the isotope's tabulated quadrupole moment Q (Stone, IAEA, INDC(NDS)-0833, 2021). A site's number counts its element's sites in the structure's order.", "Spin–orbit coupling is left out, which can move the gradients at and beside Hf. In our tests it moved some heavy elements' by next to nothing, and Bi's in Bi₂Se₃ by over half."], "caution": "Some of these results are doubtful; see the notes after them.", "values": {"sites": {"Sc1": {"Vzz_1e21_V_per_m2": 4.11, "asymmetry": 0.05, "Vzz_axis": "at 90° to its shortest bond (to N)", "isotope": "45Sc", "quadrupole_coupling_size_MHz": 21.9, "highest_NQR_line_MHz": 4.69}, "Sc2": {"Vzz_1e21_V_per_m2": -2.26, "asymmetry": 0.36, "Vzz_axis": "towards a neighbouring N", "isotope": "45Sc", "quadrupole_coupling_size_MHz": 12.0, "highest_NQR_line_MHz": 2.54}, "Sc3": {"Vzz_1e21_V_per_m2": 0.38, "asymmetry": 0.62, "Vzz_axis": "along a", "isotope": "45Sc", "quadrupole_coupling_size_MHz": 2.0, "highest_NQR_line_MHz": 0.412}, "Hf": {"Vzz_1e21_V_per_m2": -4.41, "asymmetry": 0.33, "isotope": "177Hf", "quadrupole_coupling_size_MHz": 360, "highest_NQR_line_MHz": 76.2}, "N1": {"Vzz_1e21_V_per_m2": 0.52, "asymmetry": 0.57, "isotope": "14N", "quadrupole_coupling_size_MHz": 0.257, "highest_NQR_line_MHz": 0.229}, "N2": {"Vzz_1e21_V_per_m2": -0.28, "asymmetry": 0.42, "isotope": "14N", "quadrupole_coupling_size_MHz": 0.137, "highest_NQR_line_MHz": 0.117}}}, "structure": {"cell": {"a": 13.891, "b": 3.205, "c": 6.457, "beta": 103.43}, "sites": [["Sc", "2a", 0, 0, 0], ["Sc", "4i", 0.3327, 0, 0.6508], ["Sc", "4i", 0.3369, 0, 0.1838], ["Hf", "2c", 0, 0, 0.5], ["N", "4i", 0.1667, 0, 0.5859], ["N", "4i", 0.4998, 0, 0.2518]], "relaxed_in": "r²SCAN", "starting_structure": "a calculated one from the Alexandria database"}, "ground_state": {"method": "r²SCAN", "program": "dft", "energy_above_hull_meV_per_atom": 55, "magnetic_order": "none"}, "notes_on_the_results": {"notes": ["At Hf, N1 and N2, a coarser mesh of k-points may change the gradient by up to a quarter, or by 0.04 × 10²¹ V/m² where it is small."]}, "run_times": {"this_property": ["r²SCAN single point with electric field gradients, 2 runs (10 atoms): 22 s (1,440 k-points) and 29 s (3,000 k-points) on 16 vCPUs (AMD EPYC)."]}}